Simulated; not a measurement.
{"formula": "C11H13NO", "space_group": "P2_1", "property": "band gap", "method": {"name": "HSE06, without phonons or spin–orbit coupling, but for the values that name the coupling", "program": "dft", "known_error": "In our tests on crystals of molecules or rare-gas atoms, HSE06's gap was 2 to 4.6 eV narrower than our G₀W₀'s and 3.8 narrower than one measured band gap, though 0.3 above one edge of absorption."}, "notes": ["HSE06's band edges were sought on its k-mesh, at points where the ground state's bands lie at or near their edges, and where its own levels pointed to a narrower gap. So a place that symmetry doesn't fix is usually taken from those bands, and is only rough.", "Coordinates of k are in the reciprocal axes of the conventional cell."], "structure": {"cell": {"a": 7.382, "b": 5.068, "c": 12.224, "beta": 102.31}, "sites": [["C", "2a", 0.0026, 0, 0.2302], ["C", "2a", 0.006, 0.154, 0.1364], ["C", "2a", 0.1399, 0.8138, 0.2668], ["C", "2a", 0.1474, 0.1173, 0.0791], ["C", "2a", 0.278, 0.0791, 0.5719], ["C", "2a", 0.2858, 0.778, 0.2113], ["C", "2a", 0.2854, 0.9311, 0.1161], ["C", "2a", 0.4224, 0.0385, 0.8188], ["C", "2a", 0.4098, 0.3746, 0.3317], ["C", "2a", 0.4415, 0.5916, 0.2547], ["C", "2a", 0.4809, 0.1076, 0.6171], ["H", "2a", 0.0994, 0.8019, 0.8916], ["H", "2a", 0.0467, 0.3019, 0.5057], ["H", "2a", 0.106, 0.5273, 0.7234], ["H", "2a", 0.1341, 0.6992, 0.3409], ["H", "2a", 0.1502, 0.2356, 0.0054], ["H", "2a", 0.2476, 0.4814, 0.5537], ["H", "2a", 0.272, 0.3443, 0.3461], ["H", "2a", 0.3175, 0.8978, 0.7785], ["H", "2a", 0.3505, 0.2172, 0.8363], ["H", "2a", 0.3953, 0.9076, 0.0707], ["H", "2a", 0.4513, 0.754, 0.4252], ["H", "2a", 0.4946, 0.9538, 0.8985], ["H", "2a", 0.4889, 0.1959, 0.3283], ["O", "2a", 0.2005, 0.8591, 0.5634], ["N", "2a", 0.1854, 0.3021, 0.5413]], "relaxed_in": "r²SCAN+rVV10", "starting_structure": "a measured one from the Crystallography Open Database"}, "values": {"band_gap_eV": 4.73, "gap_type": "indirect", "valence_top_at": "near k = (0.5, 0.38, −0.5)", "conduction_bottom_at": "zone-boundary point k = (0, 0, 0.5)", "least_direct_gap_eV": 4.93, "least_direct_gap_at": "zone-boundary point k = (0, 0, 0.5)", "band_gap_with_spin_orbit_eV": 4.73}, "ground_state": {"method": "r²SCAN+rVV10", "program": "dft", "energy_above_hull_meV_per_atom": 142, "band_gap_eV": 3.94, "magnetic_order": "none"}, "notes_on_the_results": {"notes": ["Spin–orbit coupling doesn't change the gap in r²SCAN on this structure, and so is taken not to change HSE06's."]}, "run_times": {"this_property": ["HSE06 single point with band energies (52 atoms, 12 k-points, bands at 7 k-points): 44 s on 16 vCPUs (Intel Xeon).", "r²SCAN single point, 2 runs (52 atoms): 6 s (24 k-points) and 38 s (100 k-points) on 16 vCPUs (Intel Xeon).", "r²SCAN single point with band energies, 3 runs (52 atoms, 24 k-points): from 24 s (bands at 11 k-points) to 47 s (bands at 77 k-points) on 16 vCPUs (Intel Xeon), summing to 96 s.", "r²SCAN+SOC single point with band energies (52 atoms, 24 k-points, with a search for the band edges over many further k-points): 2.5 min on 16 vCPUs (Intel Xeon).", "Together these used 89 vCPU-minutes.", "Of these, the runs added for a study of the band edges with spin–orbit coupling (methods run: r²SCAN, r²SCAN+SOC) used 77 vCPU-minutes.", "A calculation may also rest on runs that weren't added for it."]}}